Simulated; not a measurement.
{"formula": "Li2PtH6", "space_group": "Fm-3m", "property": "doping limits", "method": {"name": "r²SCAN supercells of the charged native defects, at one k-point, corrected for their size, and set against HSE06's band edges", "program": "VASP 6.6.1, with our DFT code for the band edges and the permittivity, and pydefect 0.10.1 for the correction", "known_error": "Where two crystals' limits differed by 0.75 eV or more, the one with the lower value had reached the higher measured carrier density in 26 of 26 p-type pairs, mostly against three oxides, and 36 of 47 n-type ones, and in wide gaps the limits can be too hopeful by 0.7 eV or more."}, "notes": ["A limit is the Fermi level at which the first of these native defects costs nothing, and says nothing of whether a dopant dissolves or is shallow.", "The remaining notes are on the crystal's structure and ground state.", "The gap in r²SCAN is typically 20 to 30% too narrow, by our tests."], "structure": {"cell": {"a": 6.692}, "sites": [["Li", "8c", 0.25, 0.25, 0.25], ["Pt", "4a", 0, 0, 0], ["H", "24e", 0.2436, 0, 0]], "relaxed_in": "r²SCAN", "starting_structure": "a calculated one from the Materials Project"}, "values": {"host_band_gap_eV": 3.9, "p_type_limit_above_valence_band_eV": null, "n_type_limit_below_conduction_band_eV": -0.27, "growth_for_these_limits": "the one that needs the least gas"}, "ground_state": {"method": "r²SCAN", "program": "our DFT code", "energy_above_hull_meV_per_atom": 0, "magnetic_order": "none"}, "notes_on_the_results": {"notes": ["The limits are from vacancies of Li, Pt and H; the vacancy of a whole PtH₆ ion; interstitial Li, Pt and H; the antisites Li on H, Pt on H, Pt on Li, H on Pt and Li on Pt. Net charges are in brackets, with any spin. With its electrons paired, each is taken at its usual charges, or, if it has none, at growing charges of both signs, up to one that is too great for it, and beyond 4 only as far as its ions' full charges lead. Unpaired electrons are tried where one of those states has a level for them. A listed state needn't be the defect's stable one anywhere in the gap, and at a high charge may include carriers that the host traps beside it. No molecular ion was calculated as an interstitial. The supercell has 72 atoms, and its images lie 9.5 Å apart. There, at one mean-value k-point, away from Γ, VASP relaxed 47 defect structures with PBEsol, and then, with r²SCAN, each defect's best at each charge that it held. A relaxation stops, often at its first step in the second functional, once it is predicted to gain under 4 meV more in the first or 8 meV in the second, and that gain is counted. One that runs out of steps may have up to 50 meV left. The size correction (after Kumagai and Oba) uses a static permittivity of 12.3.", "Aligned by the mean electrostatic potential, HSE06's valence-band top lies 0.37 eV below r²SCAN's, and its conduction-band bottom 0.23 eV above r²SCAN's, whose gap is 3.30 eV with the supercell's settings. These values leave out spin–orbit coupling, which narrows the ground state's gap by 0.06 eV. In compounds of Pt, HSE06's gap may err either way, and the limits with it, which we haven't checked. The chemical potentials are bounded by the crystal's competing phases, calculated in our DFT code with r²SCAN at 0 K, and by H₂ at 1000 K and 1 bar, with free energies from CODATA and the NIST-JANAF tables. Any lower form of its own formula is ignored.", "p-type limit: not settled, since the whole cell rearranged around Li on H (4+), which might pin first. The structures that did settle put it at 2.27 eV or more, counted from the valence-band top into the gap. With the Fermi level at that value, the PtH₆ vacancy (2+) costs nothing. This is with chemical potentials, counted from the elements at 0 K, of −1.20 eV for Li, −0.23 eV for Pt and −0.20 eV for H, in equilibrium with solid Li₂PtH₄ from our own calculations and solid LiPt₃ from Alexandria. By these energies the crystal can't form from H₂ at 1000 K and 1 bar (−0.71 eV for H), so the growth that needs the least of that gas is taken, whether or not it is the best. For p-type doping it is usually the worst. The limit depends on how stable solid Li₂PtH₄ and solid LiPt₃ really are, for which only a predicted structure was used.", "In that growth, with the Fermi level at the valence-band top, the formation energies, in the order in which the donors would pin it, are −4.54 eV for the PtH₆ vacancy (2+), −2.09 eV for interstitial Li (+), −3.41 eV for Pt on H (2+, spin 1/2), −5.10 eV for Pt on H (3+), −1.46 eV for the H vacancy (+), −4.28 eV for interstitial Pt (3+, spin 1/2), −5.68 eV for interstitial Pt (4+), −2.70 eV for interstitial Pt (2+), −1.28 eV for Pt on H (+), −1.16 eV for interstitial H (+), −1.15 eV for the PtH₆ vacancy (+, spin 1/2), −0.84 eV for interstitial Pt (+, spin 1/2), −1.38 eV for Pt on Li (3+), −0.37 eV for Pt on Li (2+, spin 1/2) and 0.93 eV for Pt on Li (+). For Li on H (2+), Pt on H (5+) and a lower form of Pt on Li (+) there is only a rough estimate from PBEsol, by which each would pin the Fermi level later. Around the PtH₆ vacancy (2+), its 8 nearest Li (at first 2.90 Å away) move about 0.4 Å outwards, counted from where the ion's middle was.", "n-type limit: −0.27 eV, counted from the conduction-band bottom into the gap, and so inside the band. Only with the Fermi level there would the Li vacancy (−) and the H vacancy (−) cost nothing. In a gap this wide, the error in that edge leaves it open whether n-type doping is hindered. This is with chemical potentials, counted from the elements at 0 K, of −0.87 eV for Li, −0.87 eV for Pt and −0.20 eV for H, in equilibrium with solid Li₂PtH₄ from our own calculations. By these energies the crystal can't form from H₂ at 1000 K and 1 bar (−0.71 eV for H), so the growth that needs the least of that gas is taken, whether or not it is the best. For p-type doping it is usually the worst. The limit depends on how stable solid Li₂PtH₄ really is, for which only a predicted structure was used.", "In that growth, with the Fermi level at the conduction-band bottom, the formation energies, in the order in which the acceptors would pin it, are 0.27 eV for the Li vacancy (−), 0.27 eV for the H vacancy (−), 1.37 eV for interstitial H (−), 4.37 eV for Li on Pt (3−), 1.52 eV for Pt on H (−), 6.16 eV for the Pt vacancy (4−), 5.12 eV for H on Pt (3−), 6.50 eV for the Pt vacancy (3−, spin 1/2) and 5.15 eV for Li on Pt (2−, spin 1/2). Around the Li vacancy (−), its 12 nearest H (at first 2.37 Å away) move by under 0.05 Å on average.", "H on Pt (2−), Li on H (2−), Li on H (−), Pt on H (3−) and Pt on H (2−) are left out, since each doesn't hold that charge here, and gives electrons to the conduction band or to distant atoms. Whether a defect holds a charge was tested only in PBEsol or r²SCAN, so a state that is left out might be held with the Fermi level between r²SCAN's band edge and HSE06's. The n-type limit lies beyond r²SCAN's own band edge, so such a state could pin the Fermi level sooner."]}, "run_times": {"this_property": ["Our DFT code, HSE06 single point with band energies (9 atoms, 4×4×4 k-mesh, bands at 2 k-points): 4 s on 16 vCPUs (Intel Xeon).", "Our DFT code, r²SCAN single point with band energies (9 atoms, 6×6×6 k-mesh, bands at 4 k-points): 3 s on 4 vCPUs (AMD EPYC).", "Our DFT code, r²SCAN DFPT Γ-point phonons, permittivity and Born charges with their ground state (9 atoms, 5×5×5 k-mesh, 6×6×6 k-mesh for the field's response in a reduced basis, 10×10×10 k-mesh for the sum of the electric susceptibility): 71 s on 4 vCPUs (Intel Xeon).", "pydefect, finite-size charge corrections, 71 runs: 2 to 3 s each on 4 vCPUs (AMD EPYC), summing to 2.7 min.", "Its runs, timed or not, include those on the perfect crystal, and any on an element, but not those behind its hull of competing phases."]}}